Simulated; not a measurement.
{"formula": "Mg(OH)2", "space_group": "P-3m1", "property": "the elastic constants, and the bulk, shear and Young's moduli", "method": {"name": "small strains, starting from the crystal as relaxed in vdW-DF-cx", "program": "VASP 6.6.1", "run_in": "vdW-DF-cx", "as_run": ["VASP strained the relaxed crystal, in vdW-DF-cx."], "by_quantity": ["bulk modulus: vdW-DF-cx, Hill's mean"], "in_general": "The cell is strained slightly along each independent direction, its atoms are relaxed, and the elastic constants are read from the stresses, in the ground state's own method and magnetic order. The moduli are Hill's means for a dense polycrystal at 0 K. They say how a perfect crystal gives at first, and nothing of when it yields or breaks. Our DFT code, VASP or ABINIT gives the forces and stresses, and our own scripts fit the constants to them. Outside our DFT code they also relax the atoms, and they correct VASP's stress for its cutoff."}, "notes": ["VASP strained the relaxed crystal, in vdW-DF-cx."], "structure": {"cell": {"a": 3.164, "c": 4.638}, "sites": [["Mg", "1a", 0, 0, 0], ["O", "2d", "1/3", "2/3", 0.2249], ["H", "2d", "1/3", "2/3", 0.4346]], "relaxed_in": "vdW-DF-cx", "starting_structure": "a measured one from the Crystallography Open Database"}, "values": {"bulk_modulus_in_GPa": 52, "shear_modulus_in_GPa": 41, "Young's_modulus_in_GPa": 97}, "notes_on_the_results": {"notes": ["Elastic constants in GPa (atoms relaxed under strains of about 1%, x along a and y in the plane of a and b): C₁₁ = 159, C₁₂ = 44.2, C₁₃ = 12.0, C₃₃ = 66.0, C₄₄ = 27.8, C₁₄ = −1.7.", "A polycrystal, by Hill's mean: bulk modulus 51.8 GPa, shear modulus 40.6 GPa, Young's modulus 96.6 GPa, Poisson's ratio 0.19."]}, "run_times": {"this_calculation": ["The learned potential PET-OMat, finite-difference Hessian to precondition DFT's relaxation, 5 runs (5 atoms): 8 to 10 s each on 4 vCPUs (AMD EPYC), summing to 48 s.", "VASP, vdW-DF-cx relaxation in a fixed cell for the elastic constants, 5 runs (5 atoms, 486 k-points): from 14 s (1 step) to 58 s (2 steps) on 16 vCPUs, summing to 3.4 min.", "Together these used 57 vCPU-minutes."]}}